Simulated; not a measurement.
{"formula": "Tl2ZrS3", "space_group": "P2_1/m", "property": "orbital make-up of the electronic states", "method": {"name": "r²SCAN+rVV10, with Löwdin's projections of the states", "program": "our DFT code", "known_error": "In our tests on 61 crystals, our DFT code and VASP agreed within 0.05 eV on a centre and 1 point on a share nine times in ten, but another choice of orbitals often changes a share by 10 to 60% of itself, and typically moves a centre by 0.1 eV, or by 0.3 for an early metal's d and 0.7 for a metal's p."}, "notes": ["Our DFT code projects the states on free atoms' orbitals, made orthogonal by Löwdin's method, and our own script averages over energy, so counts and shares are approximate.", "A shell's centre is the mean energy of the middle 80% of its filled states, over all its element's atoms, and its marks are the means around their 10% and 90% points. Its count includes its share of the bonds, so a formally empty shell has one too.", "Energies are from the valence-band top, and states are counted down to −17 eV. A shell may have gaps between its marks, so its centre is a mean and needn't be a level. Weight in a distant band can pull a mark far out, and the centre too.", "The shares of the highest filled and the lowest empty state are means over any states that are degenerate with them. Those within 0.3 eV can differ, since a flatter band nearby can outweigh that state.", "The rest of the states lies in shells that aren't named, such as most elements' outer s, or in no orbital, as between the atoms. Most metals' empty p shells aren't projected on, so their neighbours' counts and shares take in part of that weight.", "These states are calculated without spin–orbit coupling, which would split Tl 6p.", "The remaining notes are on the crystal's structure and ground state.", "Without spin–orbit coupling, a narrow gap in r²SCAN+rVV10 of a compound of Sb, Te, Hg or Tl can be too wide as well as too narrow."], "values": {"filled_shells": {"Tl 6s": {"electrons_per_atom": 1.8, "centre_eV": -4.58, "lower_mark_eV": -6.5, "upper_mark_eV": -1.2}, "Tl 6p": {"electrons_per_atom": 1.0, "centre_eV": null, "lower_mark_eV": null, "upper_mark_eV": -1.6}, "Zr 4d": {"electrons_per_atom": 2.6, "centre_eV": null, "lower_mark_eV": null, "upper_mark_eV": -1.5}, "S 3p": {"electrons_per_atom": 4.6, "centre_eV": -2.73, "lower_mark_eV": -4.9, "upper_mark_eV": -1.2}}, "shares_within_0.3_eV_of_the_valence_band_top_percent": {"S 3p": 73, "Tl 6s": 18, "Zr 4d": 4, "Tl 6p": 3, "the rest": 2}, "shares_within_0.3_eV_of_the_conduction_band_bottom_percent": {"Zr 4d": 69, "S 3p": 13, "Tl 6p": 9, "Tl 6s": 1, "the rest": 8}, "shares_of_the_highest_filled_state_percent": {"S 3p": 73, "Tl 6s": 19, "Zr 4d": 4, "Tl 6p": 2, "the rest": 2}, "shares_of_the_lowest_empty_state_percent": {"Zr 4d": 75, "S 3p": 12, "Tl 6p": 4, "Tl 6s": 1, "the rest": 8}}, "structure": {"cell": {"a": 7.897, "b": 3.77, "c": 10.273, "beta": 97.35}, "sites": [["Tl", "2e", 0.0628, 0.25, 0.1609], ["Tl", "2e", 0.7508, 0.25, 0.5032], ["Zr", "2e", 0.4118, 0.25, 0.8353], ["S", "2e", 0.1358, 0.25, 0.6916], ["S", "2e", 0.456, 0.25, 0.2873], ["S", "2e", 0.6896, 0.25, 0.0154]], "relaxed_in": "r²SCAN+rVV10", "starting_structure": "a measured one from the Crystallography Open Database"}, "ground_state": {"method": "r²SCAN+rVV10", "program": "our DFT code", "energy_above_hull_meV_per_atom": 0, "magnetic_order": "none"}, "notes_on_the_results": {"notes": ["Part of Tl 6p lies far down, among the s bands, which pull its lower mark down to −12.7 eV, and can pull its centre too, which comes out at −5.06 eV, so neither is given as a value.", "Part of Zr 4d lies far down, among the s bands, which pull its lower mark down to −10.5 eV, and can pull its centre too, which comes out at −3.69 eV, so neither is given as a value."]}, "run_times": {"this_property": ["Our DFT code, r²SCAN+rVV10 single point with density of states (12 atoms, 84 k-points, 630-point k-mesh for the density of states): 26 s on 16 vCPUs (AMD EPYC)."]}}